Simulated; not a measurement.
{"formula": "BaSr3Ti4O12", "space_group": "P4/mmm", "property": "orbital make-up of the electronic states", "method": {"name": "r²SCAN, with Löwdin's projections of the states", "program": "our DFT code", "known_error": "In our tests on 61 crystals, our DFT code and VASP agreed within 0.05 eV on a centre and 1 point on a share nine times in ten, but another choice of orbitals often changes a share by 10 to 60% of itself, and typically moves a centre by 0.1 eV, or by 0.3 for an early metal's d and 0.7 for a metal's p."}, "notes": ["Our DFT code projects the states on free atoms' orbitals, made orthogonal by Löwdin's method, and our own script averages over energy, so counts and shares are approximate.", "A shell's centre is the mean energy of the middle 80% of its filled states, over all its element's atoms, and its marks are the means around their 10% and 90% points. Its count includes its share of the bonds, so a formally empty shell has one too.", "What a shell has below the lowest energy that is counted, as in the 2s bands of N, O and F, is left out, so its count can be short.", "Energies are from the valence-band top, and states are counted down to −12 eV, or −17 for Ba 5p. A shell may have gaps between its marks, so its centre is a mean and needn't be a level. Weight in a distant band can pull a mark far out, and the centre too.", "The shares of the highest filled and the lowest empty state are means over any states that are degenerate with them. Those within 0.3 eV can differ, since a flatter band nearby can outweigh that state.", "The rest of the states lies in shells that aren't named, such as most elements' outer s, or in no orbital, as between the atoms. Most metals' empty p shells aren't projected on, so their neighbours' counts and shares take in part of that weight.", "The empty d shells of Ba and Sr are projected on for the shares, and not for the counts.", "The d shells of Ba and Sr are wide enough to take in part of the neighbours' states, so their weight in the filled states can be too high.", "These states are calculated without spin–orbit coupling, which would split Ba 5p.", "The remaining notes are on the crystal's structure and ground state.", "The gap in r²SCAN is typically 20 to 30% too narrow, by our tests."], "structure": {"cell": {"a": 3.929, "c": 15.716}, "sites": [["Ba", "1a", 0, 0, 0], ["Sr", "1b", 0, 0, 0.5], ["Sr", "2g", 0, 0, 0.2524], ["Ti", "2h", 0.5, 0.5, 0.1288], ["Ti", "2h", 0.5, 0.5, 0.3762], ["O", "1c", 0.5, 0.5, 0], ["O", "1d", 0.5, 0.5, 0.5], ["O", "2h", 0.5, 0.5, 0.2522], ["O", "4i", 0, 0.5, 0.1305], ["O", "4i", 0, 0.5, 0.3762]], "relaxed_in": "r²SCAN", "starting_structure": "a calculated one from the Materials Project"}, "values": {"filled_shells": {"Ba 5p": {"electrons_per_atom": 5.9, "centre_eV": -10.13, "lower_mark_eV": -10.4, "upper_mark_eV": -8.0}, "Ti 3d": {"electrons_per_atom": 2.0, "centre_eV": -3.3, "lower_mark_eV": -4.3, "upper_mark_eV": -1.7}, "O 2p": {"electrons_per_atom": 5.1, "centre_eV": -2.23, "lower_mark_eV": -4.0, "upper_mark_eV": -0.6}}, "shares_within_0.3_eV_of_the_valence_band_top_percent": {"O 2p": 97, "Sr 4d": 1, "the rest": 1}, "shares_within_0.3_eV_of_the_conduction_band_bottom_percent": {"Ti 3d": 94, "O 2p": 3, "Sr 4d": 2, "Ba 5d": 1}, "shares_of_the_highest_filled_state_percent": {"O 2p": 99, "the rest": 1}, "shares_of_the_lowest_empty_state_percent": {"Ti 3d": 96, "Sr 4d": 3, "Ba 5d": 1}}, "ground_state": {"method": "r²SCAN", "program": "our DFT code", "energy_above_hull_meV_per_atom": 4, "magnetic_order": "none"}, "notes_on_the_results": {"notes": ["The highest energy at which Ba 5p holds most of the states is −9.81 eV, and the next band begins 5.15 eV above that."]}, "run_times": {"this_property": ["Our DFT code, r²SCAN single point with density of states, 2 runs (20 atoms, 147 k-points, 784-point k-mesh for the density of states): 20 to 21 s each on 16 vCPUs (AMD EPYC).", "Of these, the runs added for the analysis of the shells (methods run: r²SCAN) used 5.3 vCPU-minutes.", "Of these, the runs added for the analysis of the band edges (methods run: r²SCAN) used 5.6 vCPU-minutes.", "A calculation may also rest on runs that weren't added for it."]}}